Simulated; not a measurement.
{"formula": "Sr2Pt3AgGa4", "space_group": "P-4m2", "property": "orbital make-up of the electronic states", "method": {"name": "r²SCAN, with Löwdin's projections of the states", "program": "our DFT code", "known_error": "In our tests on 61 crystals, our DFT code and VASP agreed within 0.05 eV on a centre and 1 point on a share nine times in ten, but another choice of orbitals often changes a share by 10 to 60% of itself, and typically moves a centre by 0.1 eV, or by 0.3 for an early metal's d and 0.7 for a metal's p."}, "notes": ["Our DFT code projects the states on free atoms' orbitals, made orthogonal by Löwdin's method, and our own script averages over energy, so counts and shares are approximate.", "A shell's centre is the mean energy of the middle 80% of its filled states, over all its element's atoms, and its marks are the means around their 10% and 90% points. Its count includes its share of the bonds, so a formally empty shell has one too.", "Energies are from the Fermi level, and states are counted down to −12 eV, or −17 for Ga 4s and Ga 4p. A shell may have gaps between its marks, so its centre is a mean and needn't be a level. Weight in a distant band can pull a mark far out, and the centre too.", "Densities of states are of both spins, and are converged to about 5%, except beside narrow peaks and in dips. Those at the Fermi level are averaged over about 0.1 eV, so beside a steep edge they take in its tail.", "The rest of the states lies in shells that aren't named, such as most elements' outer s, or in no orbital, as between the atoms. Most metals' empty p shells aren't projected on, so their neighbours' counts and shares take in part of that weight.", "The empty d shell of Sr is projected on for the shares, and not for the counts.", "The d shell of Sr is wide enough to take in part of the neighbours' states, so its weight at the Fermi level can be too high.", "These states are calculated without spin–orbit coupling, which would split Pt 5d."], "structure": {"cell": {"a": 4.459, "c": 10.161}, "sites": [["Sr", "2g", 0, 0.5, 0.2513], ["Pt", "1a", 0, 0, 0], ["Pt", "2g", 0, 0.5, 0.625], ["Ag", "1b", 0.5, 0.5, 0], ["Ga", "1c", 0.5, 0.5, 0.5], ["Ga", "1d", 0, 0, 0.5], ["Ga", "2g", 0, 0.5, 0.8719]], "relaxed_in": "r²SCAN", "starting_structure": "a calculated one from the Alexandria database"}, "values": {"filled_shells": {"Pt 5d": {"electrons_per_atom": 9.1, "centre_eV": -3.43, "lower_mark_eV": -4.9, "upper_mark_eV": -2.1}, "Ag 4d": {"electrons_per_atom": 9.7, "centre_eV": -5.52, "lower_mark_eV": -6.3, "upper_mark_eV": -4.2}, "Ga 4s": {"electrons_per_atom": 1.4, "centre_eV": -6.58, "lower_mark_eV": -8.8, "upper_mark_eV": -1.5}, "Ga 4p": {"electrons_per_atom": 2.3, "centre_eV": -3.11, "lower_mark_eV": -6.4, "upper_mark_eV": -0.4}}, "states_at_the_fermi_level_per_eV_per_atom": 0.48, "mean_states_per_eV_per_atom_in_ranges_from_the_fermi_level": {"−1.5 to 0 eV": 0.39, "−0.3 to 0 eV": 0.47, "0 to 0.3 eV": 0.48, "0 to 1.5 eV": 0.41}, "shares_at_the_fermi_level_percent": {"Ga 4p": 45, "Sr 4d": 20, "Pt 5d": 18, "Ga 4s": 6, "Ag 4d": 2, "the rest": 9}, "states_at_the_fermi_level_per_eV_per_atom_of_its_element": {"Sr 4d": 0.49, "Pt 5d": 0.3, "Ag 4d": 0.074, "Ga 4s": 0.07, "Ga 4p": 0.55}}, "ground_state": {"method": "r²SCAN", "program": "our DFT code", "energy_above_hull_meV_per_atom": 8, "magnetic_order": "none"}, "notes_on_the_results": {"notes": ["Within 1.5 eV of the Fermi level the density of states, per eV and atom and averaged over about 0.1 eV, is highest (0.51) at +0.45 eV. Within 1.5 eV of the Fermi level it is lowest (0.28) at −1.40 eV."]}, "run_times": {"this_property": ["Our DFT code, r²SCAN single point with density of states, 2 runs (10 atoms, 256 k-points, 1,575-point k-mesh for the density of states): 34 to 38 s each on 16 vCPUs (AMD EPYC).", "Of these, the runs added for the analysis of the shells (methods run: r²SCAN) used 9.1 vCPU-minutes.", "Of these, the runs added for the analysis of the Fermi level (methods run: r²SCAN) used 10 vCPU-minutes.", "A calculation may also rest on runs that weren't added for it."]}}